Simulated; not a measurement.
{"subject": "Diffusion of Mg along the Σ13 (431)[-111] symmetric tilt boundary of Mo (bcc)", "series": ["Solutes and the host's own atoms diffusing along the Σ13 (431)[-111] symmetric tilt boundary of Mo (bcc), in which the moving element changes", "Diffusion of Mg along grain boundaries of Mo (bcc), in which the boundary changes", "Diffusion of Mg along the Σ13 (431)[-111] symmetric tilt boundary of metals, in which the host changes"], "method": "Plane-wave PAW r²SCAN, at a cutoff of 450 eV, with no spin–orbit coupling, zero-point energy, tunnelling or entropy. The periodic cell has 160 sites and one defect, 10.3 Å from its images. Its size is fixed, as are the atoms at its second boundary, 12.6 Å away. The perfect crystal's cell has 128 sites, and meshes that are about as dense. A learned potential proposed the defect's forms and the hops between them, some of several atoms at once, within about 4.5 Å of the boundary. An optimiser of ours then relaxed on r²SCAN's forces the forms that might be lowest, and the forms and saddles of the lowest routes, aiming at 0.03 eV/Å, on 4 k-points and with a Gaussian smearing of 0.25 eV. Those runs had no spin. It passed by those of the host's hops that the potential, corrected by the case's DFT results, put about 0.3 eV or more under their route's top. Hops in which atoms pass from site to site in a ring round the cell were left out. Each relaxed hop was traced from end to end, in steps that move no atom by more than about 1 Å, so a short one may have no points but its ends and its top. No frequencies were calculated. Each energy is a single point on 24 k-points, with a search for lower electronic states, extrapolated from a smearing of 0.15 eV. There the program solves a few k-points and interpolates to the rest, and the search's trials take a coarser mesh. The other methods are such single points on r²SCAN's deciding structures, on 24 k-points, scaled to their own volume of Mo: PBEsol (300 eV, lengths × 0.9932) and RPBE (300 eV, lengths × 1.008). Lengths, charges and moments are r²SCAN's. A route is a chain of hops that carries Mg on without end, at least partly along the named direction, and its migration barrier is its highest point over that defect's lowest form. A guest and its vacancy or extra atom travel together, within about half the cell's width, so routes on which they part are left out. Each activation energy counts from the lowest state in its own cell, so where the boundary binds the mover it can have a higher one than the crystal and still carry more. An activation energy adds the cost of forming that defect from the lowest state of Mg in the same cell, with the host's atoms taken from or given to the perfect crystal.", "known_errors": "In random cases without a gap, a second search, twice as hard and on another potential, changed the easiest direction's value by 0.03 eV on average (2% of the mean value), and by over 0.1 eV in 4 of 32, and the other direction's by 0.02 eV on average (1% of the mean value), and by over 0.1 eV in 3 of 32. In tests, mostly of metals' grain boundaries, a new search in a cell of about twice the area changed the easiest direction's value by 0.15 eV on average (8% of the mean value), and by over 0.1 eV in 7 of 12, and the other direction's by 0.13 eV on average (6% of the mean value), and by over 0.1 eV in 3 of 11. One ordered boundary or interface at 0 K isn't a real one, which is more disordered and has many routes.", "lab_check": "This sort missed its lab check, of activation energies in metals. Differences between guests in one metal were off by 0.41 eV, or 148% of their measured size. Differences between metals' self-diffusion were off by 0.50 eV, or 54% of their measured size. Most guests' measurements are of the triple product, which includes segregation, and were compared with the route's top over the guest in the perfect crystal. The median of three of our higher-energy boundaries stood for a polycrystal. Each was taken in its easiest direction, though a real polycrystal needs the harder ones too.", "clean_boundary": {"method": "r²SCAN", "crystal": "bcc", "sigma": 13, "disorientation_deg": 27.8, "energy_J_m2": 1.931, "excess_volume_A": 0.25, "work_of_separation_J_m2": 4.53, "roomiest_hole_radius_A": 2.06, "roomiest_hole_radius_in_the_bulk_A": 1.76, "repeat_in_coincidence_cells": 1, "found_by": "A search of 2,399 trials on interatomic potentials, ranked by the learned PET-MAD, varied the grains' slide, the boundary's number of atoms and its repeat, at the crystal's composition. r²SCAN relaxed the lowest candidates, and this is the lowest of those that ended soundly, or the simplest that ties with it."}, "in_the_perfect_crystal": [{"defect": "Mg on a site", "searched": {"PET-MAD": {"starts": 5, "forms": 1}, "r²SCAN": {"forms": 1}}, "forms": [{"form": "A", "Mg": {"neighbours_A": {"Mo": [2.78, 2.78, 2.78, 2.78, 2.78, 2.78, 2.78, 2.78, 3.12, 3.12, 3.12, 3.12, 3.12, 3.12]}, "next_atom_beyond_those_A": 4.46, "Voronoi_volume_A3": 16.1, "from_the_nearest_Mo_site_A": 0.0, "Bader_charge_e": 1.56}, "over_the_lowest_form_eV": {"r²SCAN": 0.0}}], "lowest_form_over_the_lowest_state_of_Mg_here_eV": {"r²SCAN": 0.0, "PBEsol": 0.0, "RPBE": 0.0}}, {"defect": "Mg in place of Mo, with one Mo vacancy", "searched": {"PET-MAD": {"starts": 25, "forms": 6, "paths": 12}, "r²SCAN": {"forms": 2, "paths": 2}}, "forms": [{"form": "A", "Mg": {"neighbours_A": {"Mo": [2.75, 2.75, 2.75, 2.82, 2.82, 2.82, 2.93, 3.03, 3.03, 3.03, 3.22, 3.22, 3.22]}, "next_atom_beyond_those_A": 4.27, "Voronoi_volume_A3": 18.2, "from_the_nearest_Mo_site_A": 0.19, "Bader_charge_e": 1.55}, "emptiest_Mo_site_before_it_was_emptied": {"neighbours_A": {"Mo": [2.73, 2.73, 2.73, 2.73, 2.73, 2.73, 2.73, 2.73, 3.15, 3.15, 3.15, 3.15, 3.15, 3.15]}, "next_atom_beyond_those_A": 4.46, "Voronoi_volume_A3": 15.6}, "nearest_atom_to_that_site_now_A": 2.54, "Mg_to_that_A": 2.54, "over_the_lowest_form_eV": {"r²SCAN": 0.0}}, {"form": "B", "Mg": {"neighbours_A": {"Mo": [2.78, 2.78, 2.78, 2.78, 2.78, 2.78, 2.78, 2.78, 3.11, 3.11, 3.11, 3.12, 3.13, 3.13]}, "next_atom_beyond_those_A": 4.45, "Voronoi_volume_A3": 16.2, "from_the_nearest_Mo_site_A": 0.01, "Bader_charge_e": 1.56}, "emptiest_Mo_site_before_it_was_emptied": {"neighbours_A": {"Mo": [2.73, 2.73, 2.73, 2.73, 2.73, 2.73, 2.73, 2.73, 3.15, 3.15, 3.15, 3.15, 3.15, 3.15]}, "next_atom_beyond_those_A": 4.46, "Voronoi_volume_A3": 15.6}, "nearest_atom_to_that_site_now_A": 2.68, "Mg_to_that_A": 4.45, "over_the_lowest_form_eV": {"r²SCAN": 0.2}}], "lowest_form_over_the_lowest_state_of_Mg_here_eV": {"r²SCAN": 2.92, "PBEsol": 2.84, "RPBE": 2.62}, "main_hops": [{"hop": 1, "between_forms": ["A", "A"], "atoms_that_move_A": [["Mg", 2.35]], "Mg_at_the_top": {"neighbours_A": {"Mo": [2.71, 2.71, 2.71, 2.71, 2.71, 2.71]}, "next_atom_beyond_those_A": 3.38, "Voronoi_volume_A3": 19.9, "Bader_charge_e": 1.54}, "top_over_its_two_ends_eV": {"r²SCAN": [0.64, 0.64]}, "top_over_the_lowest_form_eV": {"r²SCAN": 0.64}}, {"hop": 2, "between_forms": ["A", "B"], "atoms_that_move_A": [["Mo", 2.66]], "Mo_at_the_top": {"neighbours_A": {"Mo": [2.65, 2.66, 2.66, 2.69, 2.69, 2.7]}, "next_atom_beyond_those_A": 3.14, "Voronoi_volume_A3": 19.2, "Bader_charge_e": 0.04}, "top_over_its_two_ends_eV": {"r²SCAN": [1.4, 1.2]}, "top_over_the_lowest_form_eV": {"r²SCAN": 1.4}}], "lowest_route_in_any_direction": {"hops_in_a_repeat": 7, "repeat_A": 2.74, "highest_hop": 2, "migration_barrier_eV": {"r²SCAN": 1.4, "PBEsol": 1.31, "RPBE": 1.24}}}, {"defect": "Mg as an interstitial, or on a site beside an interstitial Mo atom", "not_calculated": "The learned potential put this defect's forms, and any routes that it found, over 1 eV above another's."}], "at_the_boundary": [{"defect": "Mg on a site", "searched": {"PET-MAD": {"starts": 23, "forms": 7}, "r²SCAN": {"forms": 1}}, "forms": [{"form": "A", "Mg": {"height_A": 0.72, "neighbours_A": {"Mo": [2.79, 2.81, 2.87, 2.9, 2.9, 2.93, 2.94, 3.06, 3.12, 3.16, 3.28, 3.34, 3.36, 3.44, 3.48]}, "next_atom_beyond_those_A": 3.79, "Voronoi_volume_A3": 18.7, "from_the_nearest_Mo_site_A": 0.19, "Bader_charge_e": 1.56}, "over_the_lowest_form_eV": {"r²SCAN": 0.0}}], "lowest_form_over_the_lowest_state_of_Mg_here_eV": {"r²SCAN": 0.0, "PBEsol": 0.0, "RPBE": 0.0}}, {"defect": "Mg in place of Mo, with one Mo vacancy", "searched": {"PET-MAD": {"starts": 281, "forms": 248, "paths": 440}, "r²SCAN": {"forms": 30, "paths": 21, "further_tops_looked_at": 17}}, "forms": [{"form": "A", "Mg": {"height_A": 0.66, "neighbours_A": {"Mo": [2.85, 2.85, 2.85, 2.92, 3.02, 3.04, 3.05, 3.12, 3.16, 3.17, 3.18, 3.32, 3.47]}, "next_atom_beyond_those_A": 3.6, "Voronoi_volume_A3": 20.2, "from_the_nearest_Mo_site_A": 0.35, "Bader_charge_e": 1.54}, "emptiest_Mo_site_before_it_was_emptied": {"height_A": 0.62, "neighbours_A": {"Mo": [2.49, 2.53, 2.67, 2.68, 2.73, 2.73, 2.86, 2.99, 3.01, 3.09, 3.14, 3.23]}, "next_atom_beyond_those_A": 4.17, "Voronoi_volume_A3": 15.5}, "nearest_atom_to_that_site_now_A": 2.26, "Mg_to_that_A": 2.4, "over_the_lowest_form_eV": {"r²SCAN": 0.0}}, {"form": "B", "Mg": {"height_A": 0.96, "neighbours_A": {"Mo": [2.81, 2.87, 2.9, 2.94, 2.97, 3.11, 3.16, 3.24, 3.24, 3.25, 3.33, 3.46, 3.52]}, "next_atom_beyond_those_A": 3.69, "Voronoi_volume_A3": 21.1, "from_the_nearest_Mo_site_A": 0.78, "Bader_charge_e": 1.55}, "emptiest_Mo_site_before_it_was_emptied": {"height_A": 0.62, "neighbours_A": {"Mo": [2.49, 2.53, 2.67, 2.68, 2.73, 2.73, 2.86, 2.99, 3.01, 3.09, 3.14, 3.23]}, "next_atom_beyond_those_A": 4.17, "Voronoi_volume_A3": 15.5}, "nearest_atom_to_that_site_now_A": 1.73, "Mg_to_that_A": 1.73, "over_the_lowest_form_eV": {"r²SCAN": 0.06}}, {"form": "C", "Mg": {"height_A": 1.86, "neighbours_A": {"Mo": [2.74, 2.81, 2.82, 2.89, 2.9, 2.95, 3.03, 3.06, 3.14, 3.14, 3.37, 3.42]}, "next_atom_beyond_those_A": 3.48, "Voronoi_volume_A3": 19.6, "from_the_nearest_Mo_site_A": 0.55, "Bader_charge_e": 1.54}, "emptiest_Mo_site_before_it_was_emptied": {"height_A": 0.62, "neighbours_A": {"Mo": [2.49, 2.53, 2.67, 2.68, 2.73, 2.73, 2.86, 2.99, 3.01, 3.09, 3.14, 3.23]}, "next_atom_beyond_those_A": 4.17, "Voronoi_volume_A3": 15.5}, "nearest_atom_to_that_site_now_A": 2.02, "Mg_to_that_A": 2.02, "over_the_lowest_form_eV": {"r²SCAN": 0.37}}, {"form": "D", "Mg": {"height_A": 0.74, "neighbours_A": {"Mo": [2.78, 2.83, 2.85, 2.88, 2.89, 2.9, 2.92, 3.04, 3.08, 3.27, 3.3, 3.35, 3.47, 3.48]}, "next_atom_beyond_those_A": 3.76, "Voronoi_volume_A3": 18.8, "from_the_nearest_Mo_site_A": 0.17, "Bader_charge_e": 1.54}, "emptiest_Mo_site_before_it_was_emptied": {"height_A": 0.62, "neighbours_A": {"Mo": [2.49, 2.53, 2.67, 2.68, 2.73, 2.73, 2.86, 2.99, 3.01, 3.09, 3.14, 3.23]}, "next_atom_beyond_those_A": 4.17, "Voronoi_volume_A3": 15.5}, "nearest_atom_to_that_site_now_A": 2.24, "Mg_to_that_A": 3.18, "over_the_lowest_form_eV": {"r²SCAN": 0.56}}, {"form": "E", "Mg": {"height_A": 0.73, "neighbours_A": {"Mo": [2.81, 2.87, 2.9, 2.93, 2.95, 3.06, 3.1, 3.11, 3.13, 3.24, 3.36, 3.41, 3.56, 3.59, 3.68]}, "next_atom_beyond_those_A": 4.28, "Voronoi_volume_A3": 21.4, "from_the_nearest_Mo_site_A": 0.3, "Bader_charge_e": 1.54}, "emptiest_Mo_site_before_it_was_emptied": {"height_A": 0.9, "neighbours_A": {"Mo": [2.67, 2.73, 2.73, 2.81, 2.83, 2.86, 2.87, 2.99, 3.2, 3.22, 3.23, 3.28, 3.35]}, "next_atom_beyond_those_A": 3.53, "Voronoi_volume_A3": 17.7}, "nearest_atom_to_that_site_now_A": 2.49, "Mg_to_that_A": 2.49, "over_the_lowest_form_eV": {"r²SCAN": 0.9}}, {"form": "F", "Mg": {"height_A": 0.72, "neighbours_A": {"Mo": [2.76, 2.85, 2.97, 2.98, 2.99, 3.01, 3.02, 3.1, 3.2, 3.3, 3.37, 3.41, 3.46, 3.46]}, "next_atom_beyond_those_A": 3.94, "Voronoi_volume_A3": 21.8, "from_the_nearest_Mo_site_A": 0.25, "Bader_charge_e": 1.55}, "emptiest_Mo_site_before_it_was_emptied": {"height_A": 0.9, "neighbours_A": {"Mo": [2.67, 2.73, 2.73, 2.81, 2.83, 2.86, 2.87, 2.99, 3.2, 3.22, 3.23, 3.28, 3.35]}, "next_atom_beyond_those_A": 3.53, "Voronoi_volume_A3": 17.7}, "nearest_atom_to_that_site_now_A": 2.55, "Mg_to_that_A": 2.55, "over_the_lowest_form_eV": {"r²SCAN": 0.98}}, {"form": "G", "Mg": {"height_A": 0.62, "neighbours_A": {"Mo": [2.57, 2.63, 2.67, 2.75, 2.76, 2.76, 2.83, 2.94, 2.94, 3.07, 3.08, 3.12]}, "next_atom_beyond_those_A": 4.18, "Voronoi_volume_A3": 15.7, "from_the_nearest_Mo_site_A": 0.02, "Bader_charge_e": 1.53}, "emptiest_Mo_site_before_it_was_emptied": {"height_A": 1.72, "neighbours_A": {"Mo": [2.49, 2.66, 2.69, 2.73, 2.73, 2.73, 2.87, 3.01, 3.09, 3.14, 3.17]}, "next_atom_beyond_those_A": 3.35, "Voronoi_volume_A3": 16.4}, "nearest_atom_to_that_site_now_A": 2.04, "Mg_to_that_A": 5.18, "over_the_lowest_form_eV": {"r²SCAN": 1.24}}, {"form": "H", "Mg": {"height_A": 0.63, "neighbours_A": {"Mo": [2.56, 2.61, 2.68, 2.75, 2.76, 2.76, 2.81, 2.92, 2.95, 3.03, 3.09, 3.1]}, "next_atom_beyond_those_A": 4.18, "Voronoi_volume_A3": 15.6, "from_the_nearest_Mo_site_A": 0.06, "Bader_charge_e": 1.53}, "emptiest_Mo_site_before_it_was_emptied": {"height_A": 1.72, "neighbours_A": {"Mo": [2.49, 2.66, 2.69, 2.73, 2.73, 2.73, 2.87, 3.01, 3.09, 3.14, 3.17]}, "next_atom_beyond_those_A": 3.35, "Voronoi_volume_A3": 16.4}, "nearest_atom_to_that_site_now_A": 2.08, "Mg_to_that_A": 5.47, "over_the_lowest_form_eV": {"r²SCAN": 1.25}}, {"form": "I", "Mg": {"height_A": 0.62, "neighbours_A": {"Mo": [2.57, 2.64, 2.67, 2.75, 2.76, 2.77, 2.81, 2.93, 2.94, 3.06, 3.1, 3.12]}, "next_atom_beyond_those_A": 4.21, "Voronoi_volume_A3": 15.8, "from_the_nearest_Mo_site_A": 0.04, "Bader_charge_e": 1.53}, "emptiest_Mo_site_before_it_was_emptied": {"height_A": 1.72, "neighbours_A": {"Mo": [2.49, 2.66, 2.69, 2.73, 2.73, 2.73, 2.87, 3.01, 3.09, 3.14, 3.17]}, "next_atom_beyond_those_A": 3.35, "Voronoi_volume_A3": 16.4}, "nearest_atom_to_that_site_now_A": 2.03, "Mg_to_that_A": 4.22, "over_the_lowest_form_eV": {"r²SCAN": 1.27}}], "lowest_form_over_the_lowest_state_of_Mg_here_eV": {"r²SCAN": 1.34, "PBEsol": 1.3, "RPBE": 1.21}, "main_hops": [{"hop": 1, "between_forms": ["E", "F"], "atoms_that_move_A": [["Mg", 2.3]], "Mg_at_the_top": {"height_A": 0.67, "neighbours_A": {"Mo": [2.69, 2.76, 2.9, 2.98, 2.99, 3.13, 3.15, 3.28]}, "next_atom_beyond_those_A": 3.44, "Voronoi_volume_A3": 23.2, "Bader_charge_e": 1.54}, "top_over_its_two_ends_eV": {"r²SCAN": [0.36, 0.28]}, "top_over_the_lowest_form_eV": {"r²SCAN": 1.26}}, {"hop": 2, "between_forms": ["A", "D"], "atoms_that_move_A": [["Mo", 2.59]], "Mo_at_the_top": {"height_A": 0.56, "neighbours_A": {"Mo": [2.46, 2.51, 2.52, 2.63, 2.77], "Mg": [2.75]}, "next_atom_beyond_those_A": 3.06, "Voronoi_volume_A3": 17.6, "Bader_charge_e": -0.4}, "top_over_its_two_ends_eV": {"r²SCAN": [1.38, 0.82]}, "top_over_the_lowest_form_eV": {"r²SCAN": 1.38}}, {"hop": 3, "between_forms": ["D", "E"], "atoms_that_move_A": [["Mo", 2.6]], "Mo_at_the_top": {"height_A": 0.62, "neighbours_A": {"Mo": [2.53, 2.6, 2.67, 2.76, 2.83, 2.95, 3.14], "Mg": [2.91]}, "next_atom_beyond_those_A": 3.36, "Voronoi_volume_A3": 19.7, "Bader_charge_e": -0.12}, "top_over_its_two_ends_eV": {"r²SCAN": [0.84, 0.5]}, "top_over_the_lowest_form_eV": {"r²SCAN": 1.4}}, {"hop": 4, "between_forms": ["C", "I"], "atoms_that_move_A": [["Mo", 2.61], ["Mg", 1.99]], "Mg_at_the_top": {"height_A": 0.82, "neighbours_A": {"Mo": [2.7, 2.72, 2.73, 2.79, 2.84, 2.86, 2.87, 2.92, 2.92, 2.94, 3.26, 3.34]}, "next_atom_beyond_those_A": 3.93, "Voronoi_volume_A3": 17.3, "Bader_charge_e": 1.53}, "top_over_its_two_ends_eV": {"r²SCAN": [1.27, 0.38]}, "top_over_the_lowest_form_eV": {"r²SCAN": 1.65}}, {"hop": 5, "between_forms": ["one that isn't listed", "one that isn't listed"], "atoms_that_move_A": [["Mo", 2.62]], "Mo_at_the_top": {"height_A": 0.57, "neighbours_A": {"Mo": [2.47, 2.49, 2.59, 2.6, 2.75, 2.81, 2.99]}, "next_atom_beyond_those_A": 3.22, "Voronoi_volume_A3": 17.6, "Bader_charge_e": -0.15}, "top_over_the_lowest_form_eV": {"r²SCAN": 1.95}}, {"hop": 6, "between_forms": ["I", "G"], "atoms_that_move_A": [["Mo", 2.64]], "Mo_at_the_top": {"height_A": 1.73, "neighbours_A": {"Mo": [2.49, 2.57, 2.61, 2.65, 2.65, 2.92]}, "next_atom_beyond_those_A": 3.25, "Voronoi_volume_A3": 18.4, "Bader_charge_e": -0.01}, "top_over_its_two_ends_eV": {"r²SCAN": [0.73, 0.76]}, "top_over_the_lowest_form_eV": {"r²SCAN": 2.0}}, {"hop": 7, "between_forms": ["one that isn't listed", "H"], "atoms_that_move_A": [["Mo", 2.46]], "Mo_at_the_top": {"height_A": 1.59, "neighbours_A": {"Mo": [2.55, 2.55, 2.7, 2.78, 2.88, 3.02, 3.02, 3.11, 3.13]}, "next_atom_beyond_those_A": 3.4, "Voronoi_volume_A3": 19.0, "Bader_charge_e": 0.08}, "top_over_the_lowest_form_eV": {"r²SCAN": 2.0}}, {"hop": 8, "between_forms": ["G", "H"], "atoms_that_move_A": [["Mo", 2.64]], "Mo_at_the_top": {"height_A": 1.72, "neighbours_A": {"Mo": [2.51, 2.59, 2.61, 2.65, 2.65, 2.87]}, "next_atom_beyond_those_A": 3.25, "Voronoi_volume_A3": 18.6, "Bader_charge_e": -0.01}, "top_over_its_two_ends_eV": {"r²SCAN": [0.77, 0.76]}, "top_over_the_lowest_form_eV": {"r²SCAN": 2.01}}], "lowest_route_along_[-111]": {"hops_in_a_repeat": 5, "repeat_A": {"[-111]": 2.73, "[2-57]": 0.0}, "highest_hop": 3, "migration_barrier_eV": {"r²SCAN": 1.4, "PBEsol": 1.45, "RPBE": 1.32}}, "lowest_route_along_[2-57]": {"hops_in_a_repeat": 36, "repeat_A": {"[-111]": 0.91, "[2-57]": 9.28}, "highest_hop": 8, "migration_barrier_eV": {"r²SCAN": 2.01, "PBEsol": 2.0, "RPBE": 1.95}}}, {"defect": "Mg as an interstitial, or on a site beside an interstitial Mo atom", "searched": {"PET-MAD": {"starts": 188, "forms": 48, "paths": 1031}, "r²SCAN": {"forms": 13, "paths": 7, "further_tops_looked_at": 9}}, "forms": [{"form": "A", "Mg": {"height_A": 0.65, "neighbours_A": {"Mo": [2.76, 2.84, 2.85, 2.9, 2.91, 2.97, 2.99, 3.1, 3.15, 3.16, 3.25, 3.31, 3.37, 3.42, 3.48]}, "next_atom_beyond_those_A": 3.77, "Voronoi_volume_A3": 18.8, "from_the_nearest_Mo_site_A": 0.26, "Bader_charge_e": 1.56}, "Mo_atom_farthest_off_a_site": {"height_A": 0.52, "neighbours_A": {"Mo": [2.32, 2.42, 2.46, 2.64, 2.74, 2.74, 2.79, 2.79, 2.88, 3.03]}, "next_atom_beyond_those_A": 3.73, "Voronoi_volume_A3": 14.4, "from_the_nearest_Mo_site_A": 1.6}, "Mg_to_that_A": 4.22, "host_atoms_well_off_their_sites": 1, "over_the_lowest_form_eV": {"r²SCAN": 0.0}}, {"form": "B", "Mg": {"height_A": 0.65, "neighbours_A": {"Mo": [2.75, 2.78, 2.84, 2.85, 2.88, 2.98, 3.08, 3.1, 3.15, 3.17, 3.27, 3.41, 3.43, 3.44]}, "next_atom_beyond_those_A": 3.5, "Voronoi_volume_A3": 18.9, "from_the_nearest_Mo_site_A": 0.26, "Bader_charge_e": 1.56}, "Mo_atom_farthest_off_a_site": {"height_A": 0.46, "neighbours_A": {"Mo": [2.28, 2.44, 2.47, 2.66, 2.72, 2.81, 2.82, 2.85, 2.91, 3.04]}, "next_atom_beyond_those_A": 3.41, "Voronoi_volume_A3": 14.5, "from_the_nearest_Mo_site_A": 1.51}, "Mg_to_that_A": 3.41, "host_atoms_well_off_their_sites": 1, "over_the_lowest_form_eV": {"r²SCAN": 0.04}}, {"form": "C", "Mg": {"height_A": 0.87, "neighbours_A": {"Mo": [2.76, 2.82, 2.83, 2.84, 2.87, 2.89, 2.9, 3.01, 3.03, 3.17, 3.21, 3.27, 3.35]}, "next_atom_beyond_those_A": 3.5, "Voronoi_volume_A3": 18.3, "from_the_nearest_Mo_site_A": 0.09, "Bader_charge_e": 1.56}, "Mo_atom_farthest_off_a_site": {"height_A": 0.53, "neighbours_A": {"Mo": [2.28, 2.41, 2.43, 2.67, 2.76, 2.84, 2.85, 2.92, 2.98], "Mg": [2.83]}, "next_atom_beyond_those_A": 3.54, "Voronoi_volume_A3": 14.5, "from_the_nearest_Mo_site_A": 1.55}, "Mg_to_that_A": 2.83, "host_atoms_well_off_their_sites": 1, "over_the_lowest_form_eV": {"r²SCAN": 0.07}}, {"form": "D", "Mg": {"height_A": 0.56, "neighbours_A": {"Mo": [2.33, 2.43, 2.46, 2.67, 2.71, 2.72, 2.75, 2.78, 2.9, 3.04]}, "next_atom_beyond_those_A": 3.77, "Voronoi_volume_A3": 14.4, "from_the_nearest_Mo_site_A": 1.63, "Bader_charge_e": 1.49}, "over_the_lowest_form_eV": {"r²SCAN": 0.42}}, {"form": "E", "Mg": {"height_A": 1.52, "neighbours_A": {"Mo": [2.36, 2.43, 2.63, 2.72, 2.76, 2.86, 2.88, 2.91, 2.96]}, "next_atom_beyond_those_A": 3.03, "Voronoi_volume_A3": 15.0, "from_the_nearest_Mo_site_A": 0.77, "Bader_charge_e": 1.52}, "Mo_atom_farthest_off_a_site": {"height_A": 0.48, "neighbours_A": {"Mg": [2.36], "Mo": [2.37, 2.49, 2.67, 2.67, 2.75, 2.75, 2.77, 2.92]}, "next_atom_beyond_those_A": 3.15, "Voronoi_volume_A3": 14.5, "from_the_nearest_Mo_site_A": 1.6}, "Mg_to_that_A": 2.36, "host_atoms_well_off_their_sites": 1, "over_the_lowest_form_eV": {"r²SCAN": 0.51}}, {"form": "F", "Mg": {"height_A": 1.76, "neighbours_A": {"Mo": [2.58, 2.7, 2.71, 2.77, 2.79, 2.8, 2.91, 2.98, 3.06, 3.13, 3.15, 3.35]}, "next_atom_beyond_those_A": 3.76, "Voronoi_volume_A3": 17.3, "from_the_nearest_Mo_site_A": 0.09, "Bader_charge_e": 1.53}, "Mo_atom_farthest_off_a_site": {"height_A": 0.51, "neighbours_A": {"Mo": [2.31, 2.4, 2.48, 2.68, 2.72, 2.72, 2.77, 2.79, 2.93]}, "next_atom_beyond_those_A": 3.08, "Voronoi_volume_A3": 14.5, "from_the_nearest_Mo_site_A": 1.6}, "Mg_to_that_A": 3.94, "host_atoms_well_off_their_sites": 1, "over_the_lowest_form_eV": {"r²SCAN": 0.58}}, {"form": "G", "Mg": {"height_A": 1.97, "neighbours_A": {"Mo": [2.49, 2.5, 2.68, 2.69, 2.74, 2.76, 2.8, 2.86, 3.04, 3.06, 3.11]}, "next_atom_beyond_those_A": 3.37, "Voronoi_volume_A3": 15.3, "from_the_nearest_Mo_site_A": 0.5, "Bader_charge_e": 1.53}, "Mo_atom_farthest_off_a_site": {"height_A": 0.56, "neighbours_A": {"Mo": [2.32, 2.47, 2.69, 2.71, 2.72, 2.73, 2.78, 2.9, 3.11], "Mg": [2.49]}, "next_atom_beyond_those_A": 3.74, "Voronoi_volume_A3": 14.6, "from_the_nearest_Mo_site_A": 1.67}, "Mg_to_that_A": 2.49, "host_atoms_well_off_their_sites": 1, "over_the_lowest_form_eV": {"r²SCAN": 0.58}}], "lowest_form_over_the_lowest_state_of_Mg_here_eV": {"r²SCAN": 2.1, "PBEsol": 2.01, "RPBE": 1.93}, "main_hops": [{"hop": 1, "between_forms": ["D", "D"], "atoms_that_move_A": [["Mg", 2.73]], "Mg_at_the_top": {"height_A": 0.55, "neighbours_A": {"Mo": [2.36, 2.38, 2.47, 2.54, 2.62, 2.71, 2.88]}, "next_atom_beyond_those_A": 3.06, "Voronoi_volume_A3": 15.1, "Bader_charge_e": 1.48}, "top_over_its_two_ends_eV": {"r²SCAN": [0.81, 0.81]}, "top_over_the_lowest_form_eV": {"r²SCAN": 1.24}}, {"hop": 2, "between_forms": ["E", "B"], "atoms_that_move_A": [["Mo", 2.59], ["Mg", 1.01]], "Mg_at_the_top": {"height_A": 1.13, "neighbours_A": {"Mo": [2.63, 2.68, 2.73, 2.81, 2.84, 2.87, 2.88, 3.0, 3.03, 3.04, 3.08, 3.21]}, "next_atom_beyond_those_A": 3.48, "Voronoi_volume_A3": 17.1, "Bader_charge_e": 1.54}, "top_over_its_two_ends_eV": {"r²SCAN": [0.81, 1.28]}, "top_over_the_lowest_form_eV": {"r²SCAN": 1.32}}, {"hop": 3, "between_forms": ["one that isn't listed", "one that isn't listed"], "atoms_that_move_A": [["Mo", 2.32], ["Mo", 1.35], ["Mo", 1.21], ["Mo", 0.96]], "Mo_at_the_top": {"height_A": 1.61, "neighbours_A": {"Mo": [2.32, 2.48, 2.55, 2.56, 2.72], "Mg": [2.68]}, "next_atom_beyond_those_A": 3.05, "Voronoi_volume_A3": 16.0, "Bader_charge_e": -0.34}, "top_over_the_lowest_form_eV": {"r²SCAN": 1.43}}, {"hop": 4, "between_forms": ["G", "F"], "atoms_that_move_A": [["Mo", 2.76]], "Mo_at_the_top": {"height_A": 0.54, "neighbours_A": {"Mo": [2.32, 2.37, 2.43, 2.49, 2.7, 2.77], "Mg": [2.81]}, "next_atom_beyond_those_A": 3.15, "Voronoi_volume_A3": 15.0, "Bader_charge_e": -0.32}, "top_over_its_two_ends_eV": {"r²SCAN": [0.85, 0.86]}, "top_over_the_lowest_form_eV": {"r²SCAN": 1.44}}], "lowest_route_along_[-111]": {"hops_in_a_repeat": 1, "repeat_A": {"[-111]": 2.73, "[2-57]": 0.0}, "highest_hop": 1, "migration_barrier_eV": {"r²SCAN": 1.24, "PBEsol": 1.35, "RPBE": 1.34}}, "lowest_route_along_[2-57]": {"hops_in_a_repeat": 22, "repeat_A": {"[-111]": 0.91, "[2-57]": 9.28}, "highest_hop": 4, "migration_barrier_eV": {"r²SCAN": 1.44, "PBEsol": 1.54, "RPBE": 1.46}}}], "result": {"in the perfect crystal": {"carried_in_r²SCAN_by": "Mg in place of Mo, with one Mo vacancy", "activation_energy_eV": {"r²SCAN": 4.31, "PBEsol": 4.15, "RPBE": 3.86}}, "along [-111]": {"carried_in_r²SCAN_by": "Mg in place of Mo, with one Mo vacancy", "activation_energy_eV": {"r²SCAN": 2.74, "PBEsol": 2.75, "RPBE": 2.53}}, "along [2-57]": {"carried_in_r²SCAN_by": "Mg in place of Mo, with one Mo vacancy", "activation_energy_eV": {"r²SCAN": 3.35, "PBEsol": 3.3, "RPBE": 3.17}}, "segregation_energy_eV_negative_if_bound": {"r²SCAN": -0.44, "PBEsol": -0.42, "RPBE": -0.44}, "easiest_top_over_the_lowest_state_in_the_perfect_crystal_eV": {"r²SCAN": 2.31, "PBEsol": 2.33, "RPBE": 2.09}, "easiest_direction_less_the_perfect_crystal_eV": {"r²SCAN": -1.57, "PBEsol": -1.4, "RPBE": -1.33}, "agreement": "The methods agree on the sign. In r²SCAN, PBEsol and RPBE the activation energy is lower along the boundary. They span 0.24 eV, or 15% of the largest.", "with_the_segregation_energy_counted": {"about": "That difference plus the segregation energy is the change in the activation energy of the flux of Mg, while it's dilute and in equilibrium with the perfect crystal. A strongly bound one soon fills its sites, and then gains less.", "easiest_direction_less_the_perfect_crystal_eV": {"r²SCAN": -2.01, "PBEsol": -1.82, "RPBE": -1.77}, "agreement": "The methods agree on the sign. In r²SCAN, PBEsol and RPBE that flux has a lower activation energy along the boundary. They span 0.24 eV, or 12% of the largest."}, "log10_rates": {"about": "The common logarithm of (kT/h) exp(−E/kT), per second, with that activation energy as E. The prefactor is assumed, and entropies and correlation are left out, so it may be off by a few powers of ten.", "at_100_C": {"easiest direction": {"r²SCAN": -24.1, "PBEsol": -24.3, "RPBE": -21.3, "spread": 3.0}, "perfect crystal": {"r²SCAN": -45.3, "PBEsol": -43.2, "RPBE": -39.2, "spread": 6.1}}, "at_400_C": {"easiest direction": {"r²SCAN": -7.4, "PBEsol": -7.4, "RPBE": -5.8, "spread": 1.6}, "perfect crystal": {"r²SCAN": -19.1, "PBEsol": -17.9, "RPBE": -15.8, "spread": 3.3}}}}, "structures": {"of": "Mg in place of Mo, with one Mo vacancy, at the boundary, relaxed in r²SCAN", "cell_A": [[10.9146, 0.0, 0.0], [-4.5478, 9.2756, 0.0], [0.0, 0.0, 25.2111]], "boundary_at_z_A": 12.61, "symbols": "Mo Mo Mo Mo Mo Mo Mo Mo Mo Mo Mo Mo Mo Mo Mo Mo Mo Mo Mo Mo Mo Mo Mo Mo Mo Mo Mo Mo Mo Mo Mo Mo Mo Mo Mo Mo Mo Mo Mo Mo Mo Mo Mo Mo Mo Mo Mo Mo Mo Mo Mo Mo Mo Mo Mo Mo Mo Mo Mo Mo Mo Mo Mo Mo Mo Mo Mo Mo Mo Mo Mo Mo Mo Mo Mo Mo Mo Mo Mo Mo Mo Mo Mo Mo Mo Mo Mo Mo Mo Mo Mo Mo Mo Mo Mo Mo Mo Mo Mo Mo Mo Mo Mo Mo Mo Mo Mo Mo Mo Mo Mo Mo Mo Mo Mo Mo Mo Mo Mo Mo Mo Mo Mo Mo Mo Mo Mo Mo Mo Mo Mo Mo Mo Mo Mo Mo Mo Mo Mo Mo Mo Mo Mo Mo Mo Mo Mo Mo Mo Mo Mo Mo Mo Mo Mo Mo Mo Mo Mg", "lowest_form_A": [[1.45, 1.66, 0.62], [0.68, 4.21, 0.9], [2.59, 6.84, 1.72], [2.14, 2.2, 23.5], [1.14, 8.85, 24.31], [1.9, 6.3, 24.59], [4.18, 1.66, 0.62], [3.41, 4.21, 0.9], [5.32, 6.84, 1.72], [4.87, 2.2, 23.5], [3.86, 8.85, 24.31], [4.63, 6.3, 24.59], [6.9, 1.66, 0.62], [6.14, 4.21, 0.9], [8.05, 6.84, 1.72], [7.6, 2.2, 23.5], [6.59, 8.85, 24.31], [7.36, 6.3, 24.59], [9.63, 1.66, 0.62], [8.87, 4.21, 0.9], [10.78, 6.84, 1.72], [10.32, 2.2, 23.5], [9.32, 8.85, 24.31], [10.09, 6.3, 24.59], [1.56, 9.24, 2.34], [2.45, 2.51, 2.95], [1.59, 4.97, 3.47], [3.39, 7.47, 4.17], [1.56, 0.7, 4.79], [0.64, 3.2, 5.4], [2.48, 5.68, 6.0], [1.54, 8.19, 6.66], [2.48, 1.41, 7.25], [1.54, 3.9, 7.88], [0.64, 6.4, 8.48], [2.45, 8.9, 9.15], [0.67, 2.06, 9.71], [2.38, 4.54, 10.49], [1.46, 7.02, 10.92], [2.2, 7.66, 13.22], [3.02, 5.13, 13.23], [1.15, 2.57, 14.15], [2.09, 0.08, 14.9], [1.2, 6.75, 15.5], [2.05, 4.31, 15.99], [0.27, 1.83, 16.71], [2.08, 8.58, 17.36], [3.0, 6.08, 17.95], [1.15, 3.59, 18.54], [2.08, 1.08, 19.22], [1.14, 7.86, 19.82], [2.06, 5.36, 20.42], [2.97, 2.85, 21.04], [1.17, 0.35, 21.74], [2.93, 7.16, 22.26], [1.12, 4.61, 22.87], [4.28, 9.24, 2.34], [5.18, 2.51, 2.95], [4.32, 4.97, 3.46], [6.12, 7.47, 4.16], [4.29, 0.7, 4.79], [3.36, 3.2, 5.4], [5.2, 5.69, 5.99], [4.28, 8.19, 6.65], [5.2, 1.4, 7.26], [4.26, 3.91, 7.88], [3.35, 6.37, 8.49], [5.15, 8.89, 9.16], [3.38, 2.13, 9.69], [5.18, 4.63, 10.34], [4.16, 7.0, 10.92], [5.24, 0.4, 11.66], [4.4, 2.96, 12.03], [4.92, 7.63, 13.23], [5.74, 5.09, 13.49], [3.82, 2.47, 14.36], [4.83, 0.04, 14.93], [3.93, 6.78, 15.53], [4.79, 4.33, 16.04], [2.98, 1.82, 16.74], [4.82, 8.59, 17.36], [5.73, 6.08, 17.96], [3.87, 3.59, 18.55], [4.81, 1.07, 19.23], [3.87, 7.86, 19.82], [4.79, 5.36, 20.42], [5.7, 2.85, 21.04], [3.9, 0.34, 21.74], [5.66, 7.16, 22.26], [3.85, 4.61, 22.87], [7.02, 9.24, 2.34], [7.91, 2.51, 2.95], [7.05, 4.97, 3.46], [8.84, 7.47, 4.18], [7.01, 0.7, 4.79], [6.08, 3.2, 5.4], [7.94, 5.68, 5.98], [7.0, 8.2, 6.66], [7.93, 1.4, 7.24], [7.0, 3.91, 7.85], [6.08, 6.39, 8.48], [7.89, 8.91, 9.14], [6.13, 2.1, 9.68], [7.93, 4.64, 10.3], [6.92, 7.05, 10.91], [7.9, 0.4, 11.69], [7.18, 2.96, 11.99], [7.65, 7.6, 13.23], [8.46, 5.09, 13.44], [6.55, 2.46, 14.32], [7.57, 0.06, 14.93], [6.66, 6.78, 15.52], [7.53, 4.32, 16.04], [5.72, 1.81, 16.76], [7.54, 8.59, 17.34], [8.46, 6.08, 17.95], [6.61, 3.59, 18.56], [7.54, 1.07, 19.23], [6.6, 7.86, 19.82], [7.52, 5.36, 20.42], [8.43, 2.85, 21.04], [6.63, 0.35, 21.75], [8.39, 7.16, 22.26], [6.58, 4.61, 22.87], [9.74, 9.24, 2.34], [10.64, 2.51, 2.95], [9.78, 4.97, 3.46], [11.58, 7.47, 4.17], [9.75, 0.7, 4.79], [8.82, 3.2, 5.39], [10.67, 5.68, 5.98], [9.74, 8.19, 6.65], [10.67, 1.41, 7.25], [9.74, 3.9, 7.84], [8.82, 6.41, 8.46], [10.62, 8.92, 9.17], [8.85, 2.1, 9.65], [10.64, 4.66, 10.29], [9.62, 7.08, 10.89], [10.52, 0.32, 11.67], [9.99, 2.92, 11.95], [10.38, 7.66, 13.19], [11.24, 5.07, 13.34], [9.3, 2.48, 14.28], [10.3, 0.09, 14.9], [9.41, 6.76, 15.51], [10.25, 4.3, 16.01], [8.45, 1.81, 16.74], [10.27, 8.58, 17.35], [11.19, 6.07, 17.95], [9.34, 3.59, 18.55], [10.27, 1.08, 19.22], [9.32, 7.86, 19.81], [10.24, 5.36, 20.42], [11.15, 2.85, 21.04], [9.36, 0.35, 21.74], [11.12, 7.16, 22.26], [9.3, 4.61, 22.87], [2.42, 0.67, 11.94]], "top_of_the_easiest_route_A": [[1.45, 1.66, 0.62], [0.68, 4.21, 0.9], [2.59, 6.84, 1.72], [2.14, 2.2, 23.5], [1.14, 8.85, 24.31], [1.9, 6.3, 24.59], [4.18, 1.66, 0.62], [3.41, 4.21, 0.9], [5.32, 6.84, 1.72], [4.87, 2.2, 23.5], [3.86, 8.85, 24.31], [4.63, 6.3, 24.59], [6.9, 1.66, 0.62], [6.14, 4.21, 0.9], [8.05, 6.84, 1.72], [7.6, 2.2, 23.5], [6.59, 8.85, 24.31], [7.36, 6.3, 24.59], [9.63, 1.66, 0.62], [8.87, 4.21, 0.9], [10.78, 6.84, 1.72], [10.32, 2.2, 23.5], [9.32, 8.85, 24.31], [10.09, 6.3, 24.59], [1.56, 9.24, 2.33], [2.45, 2.51, 2.95], [1.6, 4.97, 3.46], [3.39, 7.47, 4.16], [1.57, 0.69, 4.78], [0.64, 3.2, 5.38], [2.49, 5.68, 5.98], [1.56, 8.19, 6.64], [2.48, 1.4, 7.23], [1.55, 3.9, 7.83], [0.65, 6.41, 8.45], [2.45, 8.91, 9.15], [0.7, 2.05, 9.69], [2.46, 4.67, 10.27], [1.45, 7.09, 10.88], [1.82, 3.04, 11.98], [2.19, 7.68, 13.18], [3.03, 5.04, 13.36], [1.09, 2.5, 14.32], [2.09, 0.07, 14.9], [1.21, 6.78, 15.51], [2.05, 4.32, 16.05], [0.25, 1.82, 16.76], [2.07, 8.59, 17.35], [2.99, 6.08, 17.97], [1.14, 3.59, 18.57], [2.07, 1.08, 19.23], [1.13, 7.86, 19.82], [2.05, 5.36, 20.43], [2.96, 2.85, 21.05], [1.16, 0.35, 21.75], [2.93, 7.16, 22.26], [1.12, 4.61, 22.88], [4.29, 9.24, 2.33], [5.18, 2.51, 2.95], [4.33, 4.97, 3.46], [6.12, 7.46, 4.16], [4.3, 0.7, 4.78], [3.37, 3.2, 5.39], [5.22, 5.68, 5.98], [4.28, 8.18, 6.65], [5.21, 1.4, 7.23], [4.29, 3.9, 7.86], [3.39, 6.39, 8.46], [5.18, 8.89, 9.16], [3.38, 2.09, 9.64], [5.15, 4.52, 10.46], [4.17, 7.02, 10.92], [4.83, 2.15, 11.99], [4.91, 7.63, 13.23], [5.71, 5.09, 13.37], [3.82, 2.56, 14.27], [4.81, 0.09, 14.87], [3.92, 6.77, 15.51], [4.78, 4.33, 16.04], [2.98, 1.82, 16.76], [4.8, 8.58, 17.37], [5.72, 6.08, 17.97], [3.87, 3.59, 18.56], [4.8, 1.08, 19.24], [3.86, 7.86, 19.82], [4.78, 5.36, 20.43], [5.69, 2.86, 21.04], [3.89, 0.35, 21.74], [5.65, 7.16, 22.26], [3.84, 4.61, 22.88], [7.02, 9.24, 2.34], [7.91, 2.51, 2.95], [7.05, 4.97, 3.46], [8.84, 7.47, 4.17], [7.02, 0.69, 4.78], [6.1, 3.2, 5.39], [7.94, 5.68, 5.98], [7.01, 8.19, 6.66], [7.95, 1.4, 7.24], [7.0, 3.9, 7.86], [6.07, 6.37, 8.48], [7.89, 8.87, 9.12], [6.14, 2.1, 9.66], [7.94, 4.63, 10.28], [6.89, 7.02, 10.9], [7.9, 0.4, 11.67], [7.28, 3.01, 12.04], [7.64, 7.56, 13.23], [8.46, 5.1, 13.53], [6.55, 2.48, 14.36], [7.56, 0.06, 14.93], [6.65, 6.78, 15.53], [7.51, 4.33, 16.06], [5.69, 1.82, 16.75], [7.54, 8.59, 17.36], [8.45, 6.09, 17.97], [6.6, 3.59, 18.57], [7.53, 1.08, 19.23], [6.59, 7.86, 19.83], [7.51, 5.36, 20.43], [8.42, 2.85, 21.05], [6.62, 0.35, 21.75], [8.38, 7.16, 22.26], [6.57, 4.61, 22.88], [9.74, 9.24, 2.33], [10.64, 2.51, 2.95], [9.78, 4.97, 3.46], [11.58, 7.47, 4.17], [9.75, 0.69, 4.79], [8.82, 3.2, 5.39], [10.67, 5.68, 5.97], [9.74, 8.19, 6.65], [10.67, 1.4, 7.24], [9.75, 3.89, 7.85], [8.82, 6.38, 8.45], [10.62, 8.92, 9.17], [8.87, 2.09, 9.67], [10.69, 4.63, 10.28], [9.63, 6.98, 10.87], [10.52, 0.34, 11.72], [9.95, 2.95, 12.0], [10.4, 7.6, 13.18], [11.17, 5.1, 13.48], [9.28, 2.47, 14.34], [10.29, 0.06, 14.93], [9.4, 6.79, 15.52], [10.24, 4.32, 16.07], [8.44, 1.81, 16.77], [10.26, 8.59, 17.34], [11.18, 6.09, 17.96], [9.33, 3.59, 18.57], [10.26, 1.08, 19.24], [9.32, 7.87, 19.82], [10.24, 5.36, 20.43], [11.15, 2.85, 21.05], [9.35, 0.35, 21.75], [11.11, 7.16, 22.26], [9.3, 4.61, 22.88], [2.55, 0.36, 11.79]]}, "run_times": ["search for forms and paths on the learned potential PET-MAD, 25 runs (127 to 161 atoms): 2 to 3,639 s each on 8 vCPUs (AMD EPYC, AMD EPYC 9755, Intel Xeon).", "search for forms and paths on the learned potential PET-MAD, 2 runs (159 to 161 atoms): 1,947 to 3,220 s each on 16 vCPUs (AMD EPYC 9755, Intel Xeon 6975P-C).", "force constants on the learned potential PET-MAD, from which DFT's optimiser starts, 22 runs (159 to 161 atoms): 43 to 318 s each on 8 vCPUs (AMD EPYC 9755).", "r²SCAN relaxations of forms, paths and saddles in the DFT code, 29 runs (159 to 161 atoms): 12 to 201 s each on one H100.", "r²SCAN single point, with a search for lower electronic states, in the DFT code, 34 runs (127 to 161 atoms): 32 to 59 s each on one H100.", "PBEsol stresses of the perfect crystal, for its lattice, in the DFT code (1 atoms): 5 s on 16 vCPUs (AMD EPYC).", "PBEsol single point, with a search for lower electronic states, in the DFT code, 14 runs (127 to 161 atoms): 22 to 52 s each on one H100.", "RPBE stresses of the perfect crystal, for its lattice, in the DFT code (1 atoms): 4 s on 16 vCPUs (AMD EPYC).", "RPBE single point, with a search for lower electronic states, in the DFT code, 14 runs (127 to 161 atoms): 19 to 41 s each on one H100.", "r²SCAN single point, with a search for lower electronic states, in the DFT code (160 atoms): 41 s on one H200.", "PBEsol single point, with a search for lower electronic states, in the DFT code (160 atoms): 30 s on one H200.", "RPBE single point, with a search for lower electronic states, in the DFT code (160 atoms): 20 s on one H200.", "r²SCAN relaxations of forms, paths and saddles in the DFT code, 5 runs (127 to 128 atoms): 361 to 1,379 s each on 8 vCPUs (AMD EPYC 9755).", "r²SCAN single point, with a search for lower electronic states, in the DFT code (128 atoms): 265 s on 16 vCPUs (AMD EPYC).", "PBEsol single point, with a search for lower electronic states, in the DFT code (128 atoms): 143 s on 16 vCPUs (AMD EPYC).", "RPBE single point, with a search for lower electronic states, in the DFT code (128 atoms): 108 s on 16 vCPUs (AMD EPYC)."]}